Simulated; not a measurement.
{"material": "amorphous Ge₂₃Se₇₇", "nominal_atomic_percent": {"Ge": 23.0, "Se": 77.0}, "how_its_cells_were_made": "A learned potential (a NEP) cooled 6 melts of about 100 atoms (starting temperature 1200 K) at 0.7 K/ps, under 0.3 GPa, and another, PET-MAD, annealed them. VASP, in r²SCAN+rVV10 without spin, then relaxed each glass's atoms and volume at 0 K. The melts were cooled under a load, which was chosen to bring six trial glasses near their measured densities. So fast a quench leaves more disorder than a real glass has, and the composition may really crystallise or unmix.", "cell": "Number 3 of 6. One cell's values scatter about the glass's.", "atoms_in_the_cell": {"Ge": 23, "Se": 77}, "structure": {"method": "A learned potential's quench, last relaxed in r²SCAN+rVV10 by our DFT code.", "cubic_cell_side_angstrom": 14.552, "positions_angstrom": {"Ge": [[1.33, 1.53, 10.89], [12.85, 10.26, 8.7], [11.63, 13.48, 7.79], [8.59, 10.62, 2.23], [4.24, 11.2, 12.34], [14.33, 4.57, 10.14], [13.55, 1.52, 2.37], [11.46, 14.44, 4.93], [8.09, 4.13, 12.59], [10.46, 8.03, 7.7], [2.66, 12.06, 6.23], [12.08, 7.37, 10.96], [7.94, 8.73, 4.93], [6.98, 10.62, 13.41], [9.8, 6.37, 13.75], [6.04, 2.7, 6.43], [1.16, 12.11, 3.54], [8.8, 5.94, 2.91], [8.89, 13.65, 13.19], [5.06, 11.62, 8.79], [0.13, 6.85, 1.34], [14.32, 10.41, 0.88], [10.28, 2.77, 3.03]], "Se": [[9.79, 13.78, 9.36], [10.5, 10.14, 8.75], [9.45, 0.88, 4.18], [12.04, 11.88, 12.57], [10.88, 6.25, 9.23], [6.69, 10.72, 5.27], [13.61, 1.45, 11.59], [14.02, 10.44, 3.23], [6.84, 4.07, 10.58], [13.76, 9.3, 6.72], [14.3, 2.73, 4.34], [12.99, 13.93, 3.21], [10.92, 12.33, 5.85], [8.19, 7.68, 7.07], [4.98, 6.15, 6.69], [9.91, 9.43, 3.82], [8.29, 13.78, 0.93], [9.78, 5.61, 5.05], [0.28, 6.69, 3.76], [2.65, 2.31, 7.56], [1.96, 10.69, 12.7], [7.35, 11.09, 8.48], [7.43, 0.67, 12.16], [3.8, 5.7, 8.65], [11.19, 14.05, 12.72], [8.19, 3.43, 7.22], [4.04, 0.68, 4.28], [6.38, 11.15, 2.97], [13.5, 12.53, 8.93], [8.14, 9.22, 0.34], [4.24, 1.57, 13.36], [5.62, 9.31, 11.95], [8.22, 3.72, 2.3], [8.01, 2.42, 9.34], [4.88, 2.13, 8.44], [1.44, 13.18, 1.41], [0.89, 13.45, 5.47], [1.67, 0.56, 8.7], [1.93, 3.82, 10.91], [4.25, 12.85, 10.63], [11.99, 7.89, 5.89], [13.52, 4.81, 0.93], [2.13, 10.01, 0.41], [10.03, 12.45, 1.75], [5.3, 12.05, 14.29], [4.53, 0.7, 0.9], [1.85, 10.81, 8.1], [0.03, 5.62, 8.04], [13.22, 8.41, 0.28], [2.37, 0.25, 12.61], [13.7, 9.08, 10.56], [7.98, 13.33, 7.97], [11.59, 4.27, 4.37], [4.71, 4.3, 5.25], [2.6, 4.58, 0.35], [12.34, 0.99, 6.84], [6.84, 7.19, 3.44], [7.43, 6.11, 13.72], [7.42, 2.26, 13.9], [6.33, 0.94, 4.85], [0.59, 3.74, 14.1], [2.21, 6.96, 0.18], [10.45, 4.39, 12.59], [4.61, 13.15, 7.01], [13.62, 5.88, 12.0], [1.83, 6.99, 8.66], [11.59, 2.15, 1.15], [8.45, 11.72, 11.92], [0.69, 1.04, 0.8], [10.49, 6.8, 1.46], [10.55, 8.3, 12.55], [1.21, 4.52, 3.82], [3.67, 2.22, 2.62], [13.72, 12.38, 14.26], [3.09, 10.87, 4.23], [3.86, 9.61, 8.4], [12.84, 2.73, 9.78]]}}, "density": {"method": "The volume that VASP's r²SCAN+rVV10 gave after the learned potential's quench.", "known_error": "It was about 4% under the measured density in 32 chalcogenide glasses and films.", "g_per_cm3": 4.18}, "thermal_conductivity": {"method": "Calculated by the harmonic theory of Allen and Feldman, in r²SCAN+rVV10 without spin, by our plane-wave PAW DFT code. That relaxed the cell's atoms again at its volume, to 0.003 eV/Å, and found its force constants by perturbation theory, at 300 eV and Γ. They were interpolated to 4×4×4 wavevectors, with the long-ranged forces of the Born charges. A mode's diffusivity sums its couplings to the others by the heat flux, and we gave that sum's delta function a Gaussian's standard deviation of 0.38 meV, which is four spacings of the lower half of the modes. The modes have Bose–Einstein statistics, and the structure is frozen at every temperature. Anharmonicity, the long free paths of sound waves, any electrons' heat and a film's interfaces are left out.", "known_error": "It usually reads low, and it failed its check on changes. For about 35 chalcogenide glasses and films at room temperature, it gave a median of about 0.75 of the measured value, and 0.6 to 1.15 for eight in ten. Most bulk selenides read about 0.7, as did Ge₂Sb₂Te₅, the best-measured film, while one laboratory's films and two Te-rich glasses mostly read high. It followed the changes among bulk Ge–Ga–Se glasses, but among like tellurides it did worse than assuming none. Other temperatures are unchecked, and many such glasses soften or crystallise below 600 K.", "at_300_k_w_per_m_k": 0.15, "along_x_y_and_z_at_300_k_w_per_m_k": [0.128, 0.156, 0.165], "by_temperature_w_per_m_k": {"100 K": 0.133, "150 K": 0.142, "200 K": 0.146, "250 K": 0.148, "300 K": 0.15, "400 K": 0.151, "500 K": 0.152, "600 K": 0.152}}, "dielectric_response": {"method": "Perturbation theory in r²SCAN+rVV10 by our DFT code, on one shifted k-point, with the ions' part from the harmonic modes at Γ. One soft mode can dominate that part in a cell.", "known_error": "These weren't checked against measurements, and defect levels in a quenched cell's gap can inflate them. In 99 chalcogenide cells the electronic constant was a median 6% above that of a method in VASP, and the static one 9%. In this cell, the program warned that the k-points may be too few for this response.", "electronic_dielectric_constant": 7.02, "static_dielectric_constant": 13.4, "mean_born_charges_e": {"Ge": 2.42, "Se": -0.72}}, "run_times": ["r²SCAN+rVV10 relaxation, perturbation theory with a field and Allen–Feldman sums in our DFT code (100 atoms): 1,210 s on 16 vCPUs (AMD EPYC)."]}